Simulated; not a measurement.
{"formula": "NiCo(PO4)2", "space_group": "P2_1/m", "property": "orbital make-up of the electronic states", "method": {"name": "r²SCAN+U (U = 2.4 eV on Ni and 2.3 eV on Co), with Löwdin's projections of the states", "program": "our DFT code", "known_error": "In our tests on eleven compounds of Cr to Ni, VASP's U, which acts on other orbitals than our DFT code's, gave the d states 1 to 9 points more of the valence edge, in one made the lowest empty state another band's, and moved the d states' centre up by up to 0.4 eV and the anion's p down by up to 0.6 in the five where those were compared, while another choice of orbitals often changes a share by 10 to 60% of itself."}, "notes": ["Our DFT code projects the states on free atoms' orbitals, made orthogonal by Löwdin's method, and our own script averages over energy, so counts and shares are approximate.", "A shell's centre is the mean energy of the middle 80% of its filled states, over all its element's atoms, and its marks are the means around their 10% and 90% points. Its count includes its share of the bonds, so a formally empty shell has one too.", "What a shell has below the lowest energy that is counted, as in the 2s bands of N, O and F, is left out, so its count can be short.", "Energies are from the valence-band top, and states are counted down to −12 eV. A shell may have gaps between its marks, so its centre is a mean and needn't be a level. Weight in a distant band can pull a mark far out, and the centre too.", "The U lowers the filled states of the shell that it acts on and raises the empty ones, so these figures depend on its size.", "The shares of the highest filled and the lowest empty state are means over any states that are degenerate with them. Those within 0.3 eV can differ, since a flatter band nearby can outweigh that state.", "The rest of the states lies in shells that aren't named, such as most elements' outer s, or in no orbital, as between the atoms. Most metals' empty p shells aren't projected on, so their neighbours' counts and shares take in part of that weight.", "The remaining notes are on the crystal's structure and ground state.", "In our tests on oxides, the gap in r²SCAN with a U missed measured ones by 0.5 eV on average, and was about as often too wide as too narrow.", "r²SCAN+U can choose the wrong magnetic order, or give one to a crystal that really has none."], "caution": "The crystal's structure or ground state is in some doubt; see the notes after the results.", "structure": {"cell": {"a": 4.686, "b": 5.701, "c": 9.683, "beta": 91.11}, "sites": [["Ni", "2e", 0.0668, 0.25, 0.2204], ["Co", "2e", 0.4326, 0.25, 0.7243], ["P", "2e", 0.6062, 0.25, 0.4041], ["P", "2e", 0.8932, 0.25, 0.911], ["O", "2e", 0.2115, 0.25, 0.8915], ["O", "2e", 0.2821, 0.25, 0.3836], ["O", "2e", 0.6666, 0.25, 0.558], ["O", "2e", 0.8249, 0.25, 0.0648], ["O", "4f", 0.2466, 0.5395, 0.6699], ["O", "4f", 0.2628, 0.542, 0.1642]], "relaxed_in": "r²SCAN+U (U = 2.4 eV on Ni and 2.3 eV on Co)", "starting_structure": "a calculated one from the Alexandria database"}, "values": {"filled_shells": {"Ni 3d": {"electrons_per_atom": 8.0, "centre_eV": -3.24, "lower_mark_eV": -5.7, "upper_mark_eV": -1.1}, "Co 3d": {"electrons_per_atom": 6.8, "centre_eV": -4.71, "lower_mark_eV": -7.2, "upper_mark_eV": -1.2}, "P 3p": {"electrons_per_atom": 1.0, "centre_eV": -5.15, "lower_mark_eV": -6.8, "upper_mark_eV": -2.2}, "O 2p": {"electrons_per_atom": 5.0, "centre_eV": -3.06, "lower_mark_eV": -6.7, "upper_mark_eV": -0.5}}, "shares_within_0.3_eV_of_the_valence_band_top_percent": {"O 2p": 87, "Ni 3d": 6, "Co 3d": 5, "the rest": 2}, "shares_within_0.3_eV_of_the_conduction_band_bottom_percent": {"O 2p": 64, "Ni 3d": 28, "Co 3d": 2, "P 3p": 1, "the rest": 4}, "shares_of_the_highest_filled_state_percent": {"O 2p": 93, "Ni 3d": 5, "the rest": 1}, "shares_of_the_lowest_empty_state_percent": {"O 2p": 61, "Ni 3d": 31, "P 3p": 1, "Co 3d": 1, "the rest": 6}}, "ground_state": {"method": "r²SCAN+U", "program": "our DFT code", "energy_above_hull_meV_per_atom": 103, "magnetic_order": "antiferromagnetic", "kind_of_order_is_decided_in_this_method": false}, "notes_on_the_results": {"notes": ["The remaining notes are on the crystal's structure and ground state.", "Against the structure on which the magnetic orders were first compared, the lowest one's relaxation strains the crystal by up to 1.8% and shifts atoms by up to 0.10 Å.", "The electrons with a U may settle in several states, and this is the lowest that a search found in this cell."]}, "run_times": {"this_property": ["Our DFT code, r²SCAN+U single point with density of states (48 atoms, 60 k-points, 420-point k-mesh for the density of states, spin-polarised): 4.3 min on 16 vCPUs (AMD EPYC)."]}}